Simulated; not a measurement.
{"series": "Ru(CH2C(CH)CH2)*, on the clean faces of conductors", "what_changes": "the face", "about": "These values are gathered from the members' own records, and the series may have further members that aren't given here. A pair of members is compared in the methods that have both. The methods disagree on it if two put it in opposite orders, each by more than any stated margin, and it's otherwise too close to tell if one is within that margin. Signs are counted likewise. A percentage is null where the mean size is within the margin. Agreement between methods doesn't show that they're right.", "quantities": [{"quantity": "the energy of Ru(solid) + 4 CH4(g) → Ru(CH2C(CH)CH2)* + 5.5 H2(g), in eV", "methods_and_checks": ["Plane-wave PAW DFT. rev-vdW-DF2 made the structures and vibrations, from starts that learned potentials proposed, and r²SCAN+rVV10, optB88-vdW and RPBE are single points on those structures. optB88-vdW is close kin to rev-vdW-DF2, so their agreement shows little, and RPBE has no dispersion, so it binds large fragments too weakly. A star marks what is adsorbed. Each fragment is alone in its cell on a clean face, where a film that grows is crowded and rough. Energies are electronic, with no zero-point energy unless they say so. Against 9 binding energies of H, O and small molecules on Ru, Rh and Ir, derived from measurements, the mean absolute error was 0.33 eV (29% of the mean size) in rev-vdW-DF2, 0.49 (43%) in r²SCAN+rVV10, 0.33 (29%) in optB88-vdW and 0.29 (25%) in RPBE. In rev-vdW-DF2, all of them were too strong. RPBE's error is mostly that of NH₃ and two alkanes, which it binds too weakly or not at all. In rev-vdW-DF2, 7 differences between them of over 0.2 eV (0.61 on average) were 25% off, and 100% had the right sign. So rev-vdW-DF2 missed our pass mark (0.2 eV and 25%, with differences under 50% off and 85% right in sign). Trends between faces are barely tested. No measured case had a halogen, a precursor or a large ligand, or was on Mo or a compound. In all 26 whole reactions that were checked against tabulated enthalpies (of metal halides, carbonyls and RuO₄), all four methods put the way from the gaseous precursor to the film too far uphill, by a mean 1.6 to 1.9 eV a molecule (47% to 57% of the mean size). Their spread doesn't show this error, and how it's shared among the steps is unknown."], "members": [{"member": "CsCl-type RuSi(110)", "rev-vdW-DF2": 4.96, "r²SCAN+rVV10": 5.39, "optB88-vdW": 4.96, "RPBE": 6.19}, {"member": "Ru(0001)", "rev-vdW-DF2": 3.97, "r²SCAN+rVV10": 4.25, "optB88-vdW": 3.97, "RPBE": 5.52}, {"member": "Ru(10-11)", "rev-vdW-DF2": 3.33, "r²SCAN+rVV10": 3.58, "optB88-vdW": 3.4, "RPBE": 4.86}, {"member": "Ru(10-15)", "rev-vdW-DF2": 2.83, "r²SCAN+rVV10": 3.05, "optB88-vdW": 2.86, "RPBE": 4.41}, {"member": "RuAl(100)", "rev-vdW-DF2": 4.94, "r²SCAN+rVV10": 5.77, "optB88-vdW": 4.72, "RPBE": 5.78}, {"member": "RuAl(110)", "rev-vdW-DF2": 4.35, "r²SCAN+rVV10": 4.67, "optB88-vdW": 4.39, "RPBE": 5.65}], "agreement": {"margin": 0.05, "all methods but RPBE": {"on_each_member's_sign": {"agree": 6, "disagree": 0}, "on_each_pair's_order": {"agree": 14, "disagree": 1}}, "all methods": {"on_each_member's_sign": {"agree": 6, "disagree": 0}, "on_each_pair's_order": {"agree": 14, "disagree": 1}}, "r²SCAN+rVV10 against rev-vdW-DF2": {"on_each_member's_sign": {"agree": 6, "disagree": 0}, "on_each_pair's_order": {"agree": 14, "disagree": 0, "too_close_to_tell": 1}, "mean_difference": 0.388, "mean_absolute_difference_as_percent_of_the_mean_size": 9.6, "mean_absolute_difference_in_changes_between_members_as_percent_of_their_mean_size": 22.9}, "optB88-vdW against rev-vdW-DF2": {"on_each_member's_sign": {"agree": 6, "disagree": 0}, "on_each_pair's_order": {"agree": 14, "disagree": 0, "too_close_to_tell": 1}, "mean_difference": -0.0133, "mean_absolute_difference_as_percent_of_the_mean_size": 1.5, "mean_absolute_difference_in_changes_between_members_as_percent_of_their_mean_size": 10.1}, "RPBE against rev-vdW-DF2": {"on_each_member's_sign": {"agree": 6, "disagree": 0}, "on_each_pair's_order": {"agree": 14, "disagree": 0, "too_close_to_tell": 1}, "mean_difference": 1.34, "mean_absolute_difference_as_percent_of_the_mean_size": 32.9, "mean_absolute_difference_in_changes_between_members_as_percent_of_their_mean_size": 30.8}}}]}